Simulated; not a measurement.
{"formula": "MgTi2VO6", "space_group": "R3", "property": "infrared spectrum", "method": {"name": "r²SCAN+U (U = 1.4 eV on Ti and 1 eV on V), from the harmonic vibrations at Γ and the Born charges, with those charges from Berry phases, and with the electronic permittivity in HSE06", "program": "dft", "known_error": "In our tests of r²SCAN on 200 measured infrared and Raman lines of 41 crystals, half of the frequencies were within 1.6% and nine in ten within 7%, soft ones worst, but no intensity was compared with a measurement; none of those tests was on a magnet."}, "notes": ["In our tests HSE06's electronic permittivity was 5% below the measured one in MnO, and 7 to 25% below PBEsol+U's in four oxides.", "By symmetry, the optical modes are 9A + 9E, seen in both Raman and infrared spectra.", "Only a few kinds of bond are examined in naming a mode's motion, so it may also stretch others.", "The lines are at their harmonic, transverse frequencies. Stability away from Γ wasn't calculated. Intensities are areas, averaged over directions and for a mole of the formula as it's written. A relative one has the largest as 100. Brackets give the direction of the field that is absorbed. Only the main shares of the kinetic energy are given.", "The remaining notes are on the crystal's structure and ground state.", "In our tests on oxides, the gap in r²SCAN with a U missed measured ones by 0.5 eV on average, and was about as often too wide as too narrow.", "r²SCAN+U can choose the wrong magnetic order, or give one to a crystal that really has none."], "values": {"infrared_active_lines": 18, "strongest_line_cm-1": 236, "its_intensity_km_per_mol": 2520, "total_intensity_km_per_mol": 13610, "highest_polar_longitudinal_frequency_cm-1": 734, "lines": [{"frequency_cm-1": 233, "symmetry": "A (∥ c)", "relative_intensity": 12, "raman_active": true, "kinetic_energy": "V 48%, Ti 37%"}, {"frequency_cm-1": 236, "symmetry": "E (⊥ c)", "relative_intensity": 100, "raman_active": true, "kinetic_energy": "Ti 51%, V 27%, O 20%"}, {"frequency_cm-1": 272, "symmetry": "E (⊥ c)", "relative_intensity": 0, "raman_active": true, "kinetic_energy": "O 54%, V 27%, Ti 17%"}, {"frequency_cm-1": 273, "symmetry": "A (∥ c)", "relative_intensity": 12, "raman_active": true, "kinetic_energy": "Ti 54%, Mg 37%"}, {"frequency_cm-1": 296, "symmetry": "E (⊥ c)", "relative_intensity": 9, "raman_active": true, "kinetic_energy": "O 46%, Ti 41%", "motion": "stretches Ti–O"}, {"frequency_cm-1": 307, "symmetry": "A (∥ c)", "relative_intensity": 47, "raman_active": true, "kinetic_energy": "O 79%"}, {"frequency_cm-1": 349, "symmetry": "E (⊥ c)", "relative_intensity": 63, "raman_active": true, "kinetic_energy": "O 67%, Mg 22%"}, {"frequency_cm-1": 362, "symmetry": "E (⊥ c)", "relative_intensity": 17, "raman_active": true, "kinetic_energy": "O 46%, Mg 33%"}, {"frequency_cm-1": 393, "symmetry": "A (∥ c)", "relative_intensity": 2, "raman_active": true, "kinetic_energy": "O 93%"}, {"frequency_cm-1": 412, "symmetry": "A (∥ c)", "relative_intensity": 8, "raman_active": true, "kinetic_energy": "Ti 50%, Mg 35%"}, {"frequency_cm-1": 422, "symmetry": "E (⊥ c)", "relative_intensity": 58, "raman_active": true, "kinetic_energy": "O 81%"}, {"frequency_cm-1": 459, "symmetry": "A (∥ c)", "relative_intensity": 23, "raman_active": true, "kinetic_energy": "O 78%"}, {"frequency_cm-1": 461, "symmetry": "E (⊥ c)", "relative_intensity": 66, "raman_active": true, "kinetic_energy": "O 79%"}, {"frequency_cm-1": 510, "symmetry": "A (∥ c)", "relative_intensity": 7, "raman_active": true, "kinetic_energy": "O 97%", "motion": "stretches Ti–O"}, {"frequency_cm-1": 550, "symmetry": "A (∥ c)", "relative_intensity": 40, "raman_active": true, "kinetic_energy": "O 97%", "motion": "stretches Ti–O"}, {"frequency_cm-1": 571, "symmetry": "E (⊥ c)", "relative_intensity": 60, "raman_active": true, "kinetic_energy": "O 94%", "motion": "stretches Ti–O"}, {"frequency_cm-1": 598, "symmetry": "E (⊥ c)", "relative_intensity": 15, "raman_active": true, "kinetic_energy": "O 77%, Ti 21%", "motion": "stretches Ti–O"}, {"frequency_cm-1": 713, "symmetry": "A (∥ c)", "relative_intensity": 0, "raman_active": true, "kinetic_energy": "O 97%", "motion": "stretches Ti–O"}]}, "structure": {"cell": {"a": 5.081, "c": 13.844}, "sites": [["Mg", "3a", 0, 0, 0], ["Ti", "3a", 0, 0, 0.2099], ["Ti", "3a", 0, 0, 0.712], ["V", "3a", 0, 0, 0.5062], ["O", "9b", 0.0368, 0.3459, 0.2734], ["O", "9b", 0.0428, 0.6947, 0.7727]], "relaxed_in": "r²SCAN+U (U = 1.4 eV on Ti and 1 eV on V)", "starting_structure": "a calculated one from the Alexandria database"}, "ground_state": {"method": "r²SCAN+U", "program": "dft", "energy_above_hull_meV_per_atom": 21, "magnetic_order": "antiferromagnetic"}, "notes_on_the_results": {"notes": ["The Born charges, as means over directions and each element's atoms, are 2.19 for Mg, 6.11 for Ti, 0.64 for V and −2.51 for O. A line's dipole needn't follow from the mean Born charges, since their principal values run from 4.61 to 7.08 for Ti and from −4.22 to −1.37 for O."]}, "run_times": {"this_property": ["r²SCAN+U finite-difference Γ-point phonons with their ground state (20 atoms, 108 k-points, spin-polarised): 7.6 min on 16 vCPUs (Intel Xeon).", "r²SCAN+U single point with Berry-phase polarisation, 21 runs (20 atoms, 8×8×8 k-mesh, spin-polarised): 32 s to 4.5 min each on 16 vCPUs (Intel Xeon), summing to 71 min.", "HSE06 single point (20 atoms, 49 k-points, spin-polarised): 53 s on 16 vCPUs (Intel Xeon).", "HSE06 DFPT permittivity and Born charges with their ground state (20 atoms, 49 k-points, further k-points of its own for the field's response, spin-polarised): 5.0 min on 32 vCPUs (Intel Xeon).", "Together these used 24 vCPU-hours."]}}